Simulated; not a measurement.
{"formula": "Zr4CBi2N", "space_group": "P-3m1", "property": "orbital make-up of the electronic states", "method": {"name": "r²SCAN, with Löwdin's projections of the states", "program": "our DFT code", "known_error": "In our tests on 61 crystals, our DFT code and VASP agreed within 0.05 eV on a centre and 1 point on a share nine times in ten, but another choice of orbitals often changes a share by 10 to 60% of itself, and typically moves a centre by 0.1 eV, or by 0.3 for an early metal's d and 0.7 for a metal's p."}, "notes": ["Our DFT code projects the states on free atoms' orbitals, made orthogonal by Löwdin's method, and our own script averages over energy, so counts and shares are approximate.", "A shell's centre is the mean energy of the middle 80% of its filled states, over all its element's atoms, and its marks are the means around their 10% and 90% points. Its count includes its share of the bonds, so a formally empty shell has one too.", "What a shell has below the lowest energy that is counted, as in the 2s bands of N, O and F, is left out, so its count can be short.", "Energies are from the Fermi level, and states are counted down to −12 eV, or −17 for Bi 6s. A shell may have gaps between its marks, so its centre is a mean and needn't be a level. Weight in a distant band can pull a mark far out, and the centre too.", "Densities of states are of both spins, and are converged to about 5%, except beside narrow peaks and in dips. Those at the Fermi level are averaged over about 0.1 eV, so beside a steep edge they take in its tail.", "The rest of the states lies in shells that aren't named, such as most elements' outer s, or in no orbital, as between the atoms. Most metals' empty p shells aren't projected on, so their neighbours' counts and shares take in part of that weight.", "These states are calculated without spin–orbit coupling, which would split Bi 6p."], "structure": {"cell": {"a": 3.5, "c": 13.957}, "sites": [["Zr", "2d", "1/3", "2/3", 0.0852], ["Zr", "2d", "1/3", "2/3", 0.4205], ["C", "1a", 0, 0, 0], ["Bi", "2d", "1/3", "2/3", 0.7455], ["N", "1b", 0, 0, 0.5]], "relaxed_in": "r²SCAN", "starting_structure": "a calculated one from the Open Quantum Materials Database"}, "values": {"filled_shells": {"Zr 4d": {"electrons_per_atom": 2.9, "centre_eV": -2.77, "lower_mark_eV": -6.8, "upper_mark_eV": -0.4}, "C 2p": {"electrons_per_atom": 3.3, "centre_eV": -3.43, "lower_mark_eV": -4.7, "upper_mark_eV": -2.7}, "Bi 6s": {"electrons_per_atom": 1.7, "centre_eV": -11.53, "lower_mark_eV": -12.9, "upper_mark_eV": -8.2}, "Bi 6p": {"electrons_per_atom": 3.4, "centre_eV": -3.24, "lower_mark_eV": -5.3, "upper_mark_eV": -0.7}, "N 2p": {"electrons_per_atom": 4.0, "centre_eV": -5.18, "lower_mark_eV": -6.1, "upper_mark_eV": -4.0}}, "states_at_the_fermi_level_per_eV_per_atom": 0.46, "mean_states_per_eV_per_atom_in_ranges_from_the_fermi_level": {"−1.5 to 0 eV": 0.42, "−0.3 to 0 eV": 0.56, "0 to 0.3 eV": 0.43, "0 to 1.5 eV": 0.48}, "shares_at_the_fermi_level_percent": {"Zr 4d": 69, "Bi 6p": 23, "C 2p": 2, "N 2p": 2, "Bi 6s": 1, "the rest": 3}, "states_at_the_fermi_level_per_eV_per_atom_of_its_element": {"Zr 4d": 0.63, "C 2p": 0.086, "Bi 6s": 0.016, "Bi 6p": 0.43, "N 2p": 0.065}}, "ground_state": {"method": "r²SCAN", "program": "our DFT code", "energy_above_hull_meV_per_atom": 90, "magnetic_order": "none"}, "notes_on_the_results": {"notes": ["Within 1.5 eV of the Fermi level the density of states, per eV and atom and averaged over about 0.1 eV, is highest (0.65) at +1.10 eV. Within 1.5 eV of the Fermi level it is lowest (0.26) at −1.40 eV."]}, "run_times": {"this_property": ["Our DFT code, r²SCAN single point with density of states (8 atoms, 432 k-points, 2,420-point k-mesh for the density of states): 13 s on 16 vCPUs (AMD EPYC)."]}}